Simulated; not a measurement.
{"formula": "NpHICl", "space_group": "R3m", "property": "orbital make-up of the electronic states", "method": {"name": "r²SCAN+rVV10, with Löwdin's projections of the states", "program": "our DFT code", "known_error": "In our tests on 61 crystals, our DFT code and VASP agreed within 0.05 eV on a centre and 1 point on a share nine times in ten, but another choice of orbitals often changes a share by 10 to 60% of itself, and typically moves a centre by 0.1 eV, or by 0.3 for an early metal's d and 0.7 for a metal's p."}, "notes": ["Our DFT code projects the states on free atoms' orbitals, made orthogonal by Löwdin's method, and our own script averages over energy, so counts and shares are approximate.", "A shell's centre is the mean energy of the middle 80% of its filled states, over all its element's atoms, and its marks are the means around their 10% and 90% points. Its count includes its share of the bonds, so a formally empty shell has one too.", "Energies are from the valence-band top, and states are counted down to −12 eV, or −17 for Np 6d, I 5p and Cl 3p. A shell may have gaps between its marks, so its centre is a mean and needn't be a level. Weight in a distant band can pull a mark far out, and the centre too.", "In reality the 5f states of Np are much changed by spin–orbit coupling and by correlation, which are left out, so their figures are only a rough guide.", "The shares of the highest filled and the lowest empty state are means over any states that are degenerate with them. Those within 0.3 eV can differ, since a flatter band nearby can outweigh that state.", "The rest of the states lies in shells that aren't named, such as most elements' outer s, or in no orbital, as between the atoms. Most metals' empty p shells aren't projected on, so their neighbours' counts and shares take in part of that weight.", "The d shell of Np is wide enough to take in part of the neighbours' states, so its weight in the filled states can be too high.", "These states are calculated without spin–orbit coupling, which would split I 5p.", "The remaining notes are on the crystal's structure and ground state.", "A partly filled 5f shell has several states in r²SCAN, and a calculation can end in one that is up to 0.1 eV per atom above the lowest, with another gap and another ranking of the magnetic orders.", "The ground state's moments on neptunium are the spins alone, without the orbital moments that spin–orbit coupling brings. The real moments on neptunium, and their order, may be quite different, or they may vanish.", "r²SCAN puts the filled 5f levels of neptunium too high and the empty ones too low, so the real gap may be much wider than r²SCAN's, as it was by 1.5 to 2 eV in our tests of three dioxides.", "With spin–orbit coupling a gap in r²SCAN+rVV10 is usually too narrow, so it needn't be nearer the real one than the gap without.", "r²SCAN+rVV10 can choose the wrong magnetic order, or give one to a crystal that really has none."], "values": {"filled_shells": {"Np 6d": {"electrons_per_atom": 1.9, "centre_eV": null, "lower_mark_eV": null, "upper_mark_eV": -1.9}, "Np 5f": {"electrons_per_atom": 4.2, "centre_eV": -0.14, "lower_mark_eV": -1.4, "upper_mark_eV": 0.0}, "H 1s": {"electrons_per_atom": 1.1, "centre_eV": -3.35, "lower_mark_eV": -5.5, "upper_mark_eV": -2.2}, "I 5p": {"electrons_per_atom": 5.1, "centre_eV": -2.57, "lower_mark_eV": -4.0, "upper_mark_eV": -1.6}, "Cl 3p": {"electrons_per_atom": 5.3, "centre_eV": -4.54, "lower_mark_eV": -5.4, "upper_mark_eV": -3.3}}, "shares_within_0.3_eV_of_the_valence_band_top_percent": {"Np 5f": 94, "I 5p": 3, "Np 6d": 1, "Cl 3p": 1}, "shares_within_0.3_eV_of_the_conduction_band_bottom_percent": {"Np 5f": 88, "Np 6d": 9, "Cl 3p": 2, "I 5p": 1, "the rest": 1}, "shares_of_the_highest_filled_state_percent": {"Np 5f": 91, "I 5p": 4, "Cl 3p": 2, "Np 6d": 2}, "shares_of_the_lowest_empty_state_percent": {"Np 5f": 81, "Np 6d": 13, "Cl 3p": 2, "I 5p": 1, "the rest": 2}}, "structure": {"cell": {"a": 4.004, "c": 21.303}, "sites": [["Np", "3a", 0, 0, 0], ["H", "3a", 0, 0, 0.337], ["I", "3a", 0, 0, 0.7703], ["Cl", "3a", 0, 0, 0.5867]], "relaxed_in": "r²SCAN+rVV10", "starting_structure": "a calculated one from the Alexandria database"}, "ground_state": {"method": "r²SCAN+rVV10", "program": "our DFT code", "energy_above_hull_meV_per_atom": 2, "magnetic_order": "antiferromagnetic"}, "notes_on_the_results": {"notes": ["Part of Np 6d lies far down, among the s bands, which pull its lower mark down to −11.2 eV, and can pull its centre too, which comes out at −4.11 eV, so neither is given as a value."]}, "run_times": {"this_property": ["Our DFT code, r²SCAN+rVV10 single point with density of states (16 atoms, 48 k-points, 504-point k-mesh for the density of states, spin-polarised): 2.5 min on 16 vCPUs (Intel Xeon)."]}}